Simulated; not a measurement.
{"formula": "Cu2InGaTe4", "space_group": "I-42m", "property": "Raman spectrum", "method": {"name": "harmonic modes at Γ, from force constants by displacements in r²SCAN+rVV10, and Born charges and Raman tensors by perturbation theory in r²SCAN, with Placzek's formula for a powder's areas at 532 nm and 300 K, off resonance", "program": "The DFT code, with our own scripts for the modes, their symmetries and their areas", "known_error": "In our tests on 40 insulators, half of 110 measured Raman lines were met within 1.4%, and nine in ten within 7%."}, "notes": ["Strongest means of largest area. Widths aren't calculated, and a narrow line may stand taller.", "Only a few kinds of bond are examined in naming a mode's motion, so it may also stretch others.", "The values leave out spin–orbit coupling.", "The remaining notes are on the crystal's structure and ground state.", "The ground state's two gaps alone don't show whether spin–orbit coupling has inverted the bands.", "r²SCAN+rVV10 puts Cu's and Ag's filled d levels too high, so such a compound's gap is typically 0.6 to 1.1 eV too narrow, and can close.", "With spin–orbit coupling a gap in r²SCAN+rVV10 is usually too narrow, unless the bands are inverted, so it needn't be nearer the real one than the gap without."], "caution": "Some of these results are doubtful; see the notes after them.", "structure": {"cell": {"a": 6.108, "c": 12.145}, "sites": [["Cu", "4d", 0, 0.5, 0.25], ["In", "2a", 0, 0, 0], ["Ga", "2b", 0, 0, 0.5], ["Te", "8i", 0.2376, 0.2376, 0.3631]], "relaxed_in": "r²SCAN+rVV10", "starting_structure": "a calculated one from the Alexandria database"}, "values": {"lines_allowed_by_symmetry": 14, "strongest_line_cm-1": null, "strongest_line_percent_of_area": null, "strongest_line_efficiency_1e-9_per_cm_per_sr": null, "total_efficiency_1e-9_per_cm_per_sr": null, "lines": [{"frequency_cm-1": 49, "symmetry": "E", "area_percent_of_strongest": null, "kinetic_energy_and_motion": "Te 51%, Cu 22%, In 22%"}, {"frequency_cm-1": 66, "symmetry": "B1", "area_percent_of_strongest": null, "kinetic_energy_and_motion": "Cu 59%, Te 41%"}, {"frequency_cm-1": 68, "symmetry": "B2", "area_percent_of_strongest": null, "kinetic_energy_and_motion": "Te 44%, In 36%, Ga 19%"}, {"frequency_cm-1": 76, "symmetry": "E", "area_percent_of_strongest": null, "kinetic_energy_and_motion": "Te 56%, Cu 19%, Ga 16%"}, {"frequency_cm-1": 133, "symmetry": "A1", "area_percent_of_strongest": null, "kinetic_energy_and_motion": "Te 100%"}, {"frequency_cm-1": 143, "symmetry": "B2", "area_percent_of_strongest": null, "kinetic_energy_and_motion": "Cu 84%; stretches Cu–Te"}, {"frequency_cm-1": 146, "symmetry": "A1", "area_percent_of_strongest": null, "kinetic_energy_and_motion": "Te 100%"}, {"frequency_cm-1": 148, "symmetry": "E", "area_percent_of_strongest": null, "kinetic_energy_and_motion": "Cu 66%, In 21%; stretches Cu–Te"}, {"frequency_cm-1": 169, "symmetry": "E", "area_percent_of_strongest": null, "kinetic_energy_and_motion": "Te 49%, In 34%, Cu 15%"}, {"frequency_cm-1": 172, "symmetry": "B1", "area_percent_of_strongest": null, "kinetic_energy_and_motion": "Te 59%, Cu 41%; stretches Cu–Te"}, {"frequency_cm-1": 174, "symmetry": "E", "area_percent_of_strongest": null, "kinetic_energy_and_motion": "Cu 59%, Te 40%; stretches Cu–Te"}, {"frequency_cm-1": 181, "symmetry": "B2", "area_percent_of_strongest": null, "kinetic_energy_and_motion": "Te 54%, In 45%"}, {"frequency_cm-1": 192, "symmetry": "E", "area_percent_of_strongest": null, "kinetic_energy_and_motion": "Ga 62%, Te 35%; stretches Ga–Te"}, {"frequency_cm-1": 219, "symmetry": "B2", "area_percent_of_strongest": null, "kinetic_energy_and_motion": "Ga 70%, Te 27%; stretches Ga–Te"}], "optical_modes_by_where_symmetry_allows_them": {"Raman": "2A1 + 2B1", "Raman and infrared": "4B2 + 6E", "neither Raman nor infrared": "A2"}, "mean_electronic_permittivity": 12.1}, "ground_state": {"method": "r²SCAN+rVV10", "program": "dft", "energy_above_hull_meV_per_atom": 4, "magnetic_order": "none"}, "notes_on_the_results": {"notes": ["In r²SCAN+rVV10 the crystal has almost no gap, so any laser would be in resonance.", "In r²SCAN+rVV10 the least direct gap is only 0.33 eV, under our limit of 0.7 eV, below which a response of third order depends strongly on the gap, and may not be converged. So the lines' areas are unsettled, and nothing that rests on them counts as a value.", "Its lines under 50 cm⁻¹ aren't counted among the strongest, in the shares or in the efficiencies. They lie close to the laser's own line, and their areas go nearly as the inverse square of an unsure frequency. As calculated, and in percent of the strongest line above 50 cm⁻¹, the area is 30 at 49 cm⁻¹.", "By the unsettled areas, the line of largest area above 50 cm⁻¹, at 146 cm⁻¹ and of symmetry A1, has an efficiency of 31848 × 10⁻⁹ per cm and steradian, and 53% of the area of all the transverse lines above 50 cm⁻¹. Together, they have 60032 × 10⁻⁹ per cm and steradian.", "In the vibration at 146 cm⁻¹, with the largest move of an atom taken as 0.1 Å, the first-order changes of length include +0.05 Å for Cu–Te (2.56 Å long), −0.07 Å for Ga–Te (2.64 Å long) and −0.05 Å for In–Te (2.81 Å long).", "With a least direct gap of only 0.33 eV in r²SCAN+rVV10, the Raman strengths are rough, and in our test a gap of 1.2 eV gave ZnO the wrong strongest line. They grow fast as a gap narrows, so any error in the gap shows in them, and a laser of 2.33 eV that is near the real gap, or above it, gives other strengths, by resonance.", "Polar modes are given at their transverse frequencies, with only the Raman area that is scattered within about 15 cm⁻¹ of those. Their longitudinal and oblique waves scatter at other frequencies, up to 225 cm⁻¹, and are left out of the lines, the total and the shares.", "A separate calculation of its harmonic spectrum, by frozen waves, found no imaginary mode at its own wavevectors."]}, "run_times": {"this_property": ["r²SCAN+rVV10 finite-difference Γ-point phonons with their ground state (8 atoms, 200 k-points): 73 s on 16 vCPUs (AMD EPYC).", "r²SCAN DFPT permittivity and Born charges with their ground state (8 atoms, 200 k-points, further k-points of its own for the field's response): 75 s on 16 vCPUs (AMD EPYC).", "r²SCAN DFPT Raman tensors and χ⁽²⁾ with their ground state (8 atoms, 4×4×4 k-mesh, 11×11×11 k-mesh for the density and further k-points of its own for the field's response): 15 min on 16 vCPUs (AMD EPYC).", "Together these used 4.7 vCPU-hours."]}}